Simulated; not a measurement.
{"formula": "CsSO3F", "space_group": "P2_1/c", "property": "surface energy and band edges", "of": {"face": "(0 0 1)", "termination": "OF, with 2 O at 0.24 Å beneath it as cut"}, "method": {"name": "r²SCAN on a slab, with HSE06 for the band edges that are marked so", "program": "dft", "known_error": "In our tests on ten faces, ionisation energies were on average 0.4 eV off in HSE06 and 0.8 in r²SCAN, and up to 1.1 and 1.7 too low (MgO), and seven faces' affinities 0.3 and 0.4 eV off on average, and up to 0.9 and 1.2; the surface energy is untested."}, "notes": ["The band edges are the crystal's own, and leave out the face's states in the gap.", "The cut breaks 9.6 Cs–O (3.13 to 3.18 Å) and 3.2 Cs–F (3.35 Å) bonds per nm², for the two new faces together.", "The slab is bare and stoichiometric. A learned potential (PET-OMat) chose its cut and starting positions, from which r²SCAN relaxed it, with its middle held. A reconstruction may have been missed.", "The remaining notes are on the crystal's structure and ground state.", "The gap in r²SCAN is typically 20 to 30% too narrow, by our tests."], "caution": "Some of these results are doubtful; see the notes after them.", "structure": {"cell": {"a": 7.935, "b": 7.89, "c": 8.14, "beta": 118.2}, "sites": [["Cs", "4e", 0.2358, 0.1096, 0.2419], ["S", "4e", 0.2383, 0.5915, 0.2326], ["O", "4e", 0.0967, 0.7127, 0.1144], ["O", "4e", 0.1855, 0.0094, 0.8492], ["O", "4e", 0.336, 0.4997, 0.149], ["F", "4e", 0.4064, 0.7123, 0.3817]], "relaxed_in": "r²SCAN", "starting_structure": "a calculated one from the Materials Project", "slab": {"atoms": 72, "thickness_A": 21.5, "surface_cell": {"a": 7.89, "b": 7.94, "gamma": 90.0}}}, "values": {"surface_energy_J_per_m2": 0.11, "ionisation_energy_eV": 7.19, "electron_affinity_eV": 0.91, "ionisation_energy_hse06_eV": 8.08, "electron_affinity_hse06_eV": 0.66, "gap_at_face_eV": 6.17, "filled_surface_states_above_valence_top_eV": 0.11, "tensile_surface_stress_averaged_over_directions_N_per_m": 0.1, "outer_atoms_move_out_from_slab_middle_A": {"O": -0.21, "F": -0.08}}, "ground_state": {"method": "r²SCAN", "program": "dft", "energy_above_hull_meV_per_atom": 0, "magnetic_order": "none"}, "notes_on_the_results": {"notes": ["The face is weakly bound and r²SCAN lacks long-range dispersion forces, so its surface energy may be too low.", "The gap is wider than any in our tests, so the band edges may be off by more than in those.", "The remaining notes are on the crystal's structure and ground state.", "The crystal's relaxation moved far from the starting structure."]}, "run_times": {"this_property": ["The learned potential PET-OMat, first guess at the structure, which DFT may not use (24 atoms): 10 s on 4 vCPUs (Intel Xeon).", "The learned potential PET-OMat, screening and relaxations of candidate slabs, 3 runs (at most 128 atoms): from 2.0 min (1 face) to 14 min (13 faces) on 16 vCPUs, summing to 20 min.", "r²SCAN relaxation in a fixed cell, 10 runs (cell with vacuum): from 34 s (48 atoms, 6 k-points, 10 steps) to 2.3 min (72 atoms, 9 k-points, 6 steps) on 16 vCPUs (Intel Xeon), summing to 11 min.", "r²SCAN single point, 12 runs (cell with vacuum): from 12 s (48 atoms, 9 k-points) to 44 s (72 atoms, 9 k-points) on 16 vCPUs, summing to 5.0 min.", "r²SCAN single point, 6 runs: from 21 s (24 atoms, 36 k-points) to 83 s (48 atoms, 4 k-points, cell with vacuum) on 4 vCPUs (Intel Xeon), summing to 5.0 min.", "r²SCAN single point with band energies, 5 runs (72 atoms, 9 k-points, cell with vacuum): from 46 s (bands at 16 k-points) to 4.2 min (bands at 20 k-points) on 16 vCPUs, summing to 9.8 min.", "r²SCAN single point with band energies (24 atoms, 20 k-points, bands at 1 k-point): 23 s on 4 vCPUs (Intel Xeon).", "HSE06 single point with band energies (24 atoms, 20 k-points, bands at 1 k-point): 24 s on 16 vCPUs (Intel Xeon).", "HSE06 single point, 5 runs (48 atoms, 4 k-points, cell with vacuum): 42 s to 2.7 min each on 16 vCPUs, summing to 9.1 min.", "Together these used 15 vCPU-hours.", "These runs were for 5 cuts of its faces together."]}}